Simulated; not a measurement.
{"formula": "Ba2VO4", "space_group": "P2_1/c", "property": "thermal expansion", "method": {"name": "the quasi-harmonic approximation to first order (Grüneisen's relation), by finite displacements in r²SCAN+U", "program": "The DFT code for the forces and stresses, with our own scripts for the phonons and their sums", "known_error": "In our test of r²SCAN on 31 insulators without moments, mostly simple and all bonded in three dimensions, which left out unsettled results, the mean coefficient near 300 K was typically 9% from the measured one, and nine in ten were within 20%."}, "notes": ["Wavevectors q are in the reciprocal axes of the conventional cell.", "The remaining notes are on the crystal's structure and ground state.", "r²SCAN+U can choose the wrong magnetic order, or give one to a crystal that really has none.", "A U can give moments to a compound with one d electron that really has none, as it does the metal SrVO₃, and VO₂, whose ions really pair."], "caution": "The crystal's structure or ground state is in some doubt; see the notes after the results.", "structure": {"cell": {"a": 6.129, "b": 7.689, "c": 11.644, "beta": 117.86}, "sites": [["Ba", "4e", 0.0265, 0.0043, 0.3029], ["Ba", "4e", 0.3155, 0.6565, 0.5751], ["V", "4e", 0.3401, 0.2193, 0.5816], ["O", "4e", 0.1421, 0.178, 0.1353], ["O", "4e", 0.2468, 0.174, 0.9268], ["O", "4e", 0.2904, 0.5078, 0.0824], ["O", "4e", 0.3358, 0.7406, 0.3314]], "relaxed_in": "r²SCAN+U (U = 1 eV on V)", "starting_structure": "a calculated one from the Materials Project"}, "values": {"mean_linear_expansion_at_300_K_1e-6_per_K": null}, "ground_state": {"method": "r²SCAN+U", "program": "dft", "energy_above_hull_meV_per_atom": 0, "magnetic_order": "ferromagnetic", "kind_of_order_is_decided_in_this_method": false}, "notes_on_the_results": {"notes": ["The expansion isn't settled, since its modes vary too much over the zone: a set of wavevectors and a finer one give mean linear coefficients of 11.9 and 10.8 × 10⁻⁶/K, and differ by up to 3.8 in one direction. The numbers that follow may be far off, and aren't counted as results. The phonons are frozen waves at 2 special wavevectors, in supercells of up to 56 atoms, with the crystal pulled and pushed by up to 0.8%. As a check, a set that samples the zone more coarsely (one special wavevector, in a supercell of 56 atoms) gives a mean coefficient of 11.9 × 10⁻⁶/K and a mean Grüneisen parameter of 1.19, both at 300 K. In one direction the two sets' coefficients differ by up to 3.8 × 10⁻⁶/K. Both sets were chosen by the learned potential PET-OMat, which gives 15.3 × 10⁻⁶/K for the mean coefficient at 300 K, on a structure that the potential relaxed and DFT didn't.", "At 300 K the mean linear coefficient is 10.8 × 10⁻⁶/K: −8.3 along a, 7.9 along b and 39.2 along c. The mean coefficient is 7.4 at 100 K, 9.9 at 200 K and 11.3 at 400 K. By 500 K its length in one direction has changed by over 1.7%, beyond which this first-order theory isn't trusted. At face value, and if the crystal stays solid, it gives 11.6 at 500 K, 11.9 at 700 K, 12.1 at 1000 K, 12.1 at 1300 K and an average of 11.7 from 300 to 1000 K, which isn't counted as a result. The modes and the stiffness are kept as at 0 K, so above 300 K a real crystal's coefficient usually rises further than these do.", "At 300 K the coefficient is the mean Grüneisen parameter, 1.08, times the heat capacity, 1.98 J/(K cm³), over three times the bulk modulus, 66.2 GPa by Reuss's bound, all at the volume that zero-point motion gives at 0 K. The first two multiply to the thermal pressure coefficient, by which the pressure rises at fixed volume: 2.15 MPa/K. The full quasi-harmonic approximation, which lets the crystal soften as it swells, gives 11.9 × 10⁻⁶/K, and in insulators tends to overshoot. Here the full approximation takes each frequency as a straight line in the strain. In our test on seven cubic crystals, a fifth to a third of its rise over the first-order value came from that simplification.", "The lowest third of the modes, at 85 cm⁻¹ on average and with 74% of their kinetic energy on Ba, have a Grüneisen parameter of 1.32, and add 5.2 × 10⁻⁶/K to the mean coefficient. For the middle third (198 cm⁻¹, 72% on O) those are 1.22 and 4.5, and for the highest (539 cm⁻¹, 80% on O) 0.47 and 1.1. In the coarser set of wavevectors the parameters differ from these by up to 0.32, and the frequencies by up to 1%. Modes with a negative Grüneisen parameter cancel 8% of what the rest adds. In the coarser set that share is 0%.", "In so low a symmetry the expansion's principal directions needn't be the cell's axes. The three principal coefficients are −15.4, 7.9 and 40.0 × 10⁻⁶/K at 300 K. The lowest lies at 21° to a, 90° to b and 83° to c, and the highest at 69° to a, 90° to b and 7° to c. At that rate β changes by +0.68° for each 1000 K.", "Zero-point motion changes the static crystal's volume by +0.57%, and warming to 300 K by a further +0.68%, which makes 17.55 Å³ per atom. That takes the bulk modulus from the static crystal's 67.5 GPa to 63.6. The heat capacity at 300 K is 20.8 J/(K·mol of atoms) at constant volume, and 21.0 at constant pressure.", "The calculated modes' frequencies follow, in cm⁻¹ at the volume of 0 K, with each one's Grüneisen parameter under an even pressure in brackets. At q = (0, 0, 1/2), which stands for 50.0% of the zone: 2 × 36 (1.06), 2 × 37 (1.09), 2 × 57 (2.10), 2 × 70 (1.75), 2 × 78 (1.51), 2 × 83 (1.38), 2 × 84 (2.57), 2 × 89 (1.23), 2 × 92 (1.62), 2 × 96 (1.32), 2 × 99 (1.94), 2 × 116 (1.63), 2 × 121 (1.68), 2 × 128 (2.15), 2 × 145 (1.63), 2 × 145 (1.57), 2 × 155 (1.65), 2 × 159 (1.80), 2 × 163 (1.58), 2 × 166 (1.02), 2 × 172 (1.14), 2 × 176 (1.75), 2 × 194 (0.88), 2 × 208 (0.91), 2 × 243 (0.79), 2 × 262 (0.62), 2 × 288 (0.47), 2 × 299 (0.34), 2 × 314 (0.36), 2 × 320 (0.27), 2 × 325 (0.20), 2 × 339 (0.19), 2 × 342 (0.15), 2 × 370 (0.54), 2 × 605 (0.81), 2 × 646 (0.91), 2 × 655 (0.92), 2 × 678 (0.69), 2 × 696 (0.59), 2 × 707 (0.61), 2 × 754 (0.59), 2 × 760 (0.58). At q = (1/2, 0, 0), which stands for 50.0% of the zone: 24 (−14), 41 (0.58), 54 (1.72), 58 (−0.09), 60 (2.68), 60 (0.83), 63 (1.64), 64 (1.08), 70 (2.19), 70 (1.82), 70 (2.12), 77 (1.48), 79 (0.78), 81 (0.75), 86 (0.38), 86 (1.65), 90 (2.13), 90 (0.46), 95 (1.69), 102 (2.11), 104 (1.85), 108 (1.78), 113 (1.70), 116 (2.42), 120 (2.19), 124 (1.92), 129 (2.46), 133 (1.67), 134 (1.67), 137 (1.91), 146 (1.63), 153 (2.20), 154 (2.34), 159 (2.05), 161 (2.23), 161 (2.11), 169 (1.27), 172 (1.05), 174 (1.12), 177 (1.46), 177 (1.64), 181 (0.71), 185 (1.51), 189 (1.44), 195 (1.05), 196 (1.25), 199 (1.21), 201 (0.93), 238 (0.66), 239 (0.71), 244 (1.00), 256 (0.70), 266 (0.35), 273 (0.04), 282 (0.39), 296 (0.26), 311 (0.23), 317 (0.45), 324 (0.31), 324 (0.05), 330 (0.13), 334 (0.19), 338 (0.49), 344 (0.46), 370 (0.40), 372 (0.22), 374 (0.35), 377 (0.43), 596 (0.83), 599 (0.83), 600 (0.85), 615 (0.83), 672 (0.78), 677 (0.69), 684 (0.95), 688 (0.83), 690 (0.60), 702 (0.52), 743 (0.79), 748 (0.53), 749 (0.58), 750 (0.49), 750 (0.52), 767 (0.66).", "In DFT the crystal has no imaginary mode at the wavevectors that were calculated for these numbers, near the volume that zero-point motion gives it. It is stable throughout the zone in the learned potential PET-OMat, on a structure that the potential relaxed and DFT didn't. Left out are defects, melting and other changes of phase, and any anharmonicity beyond the modes' shift with strain. The spins are held in their order of 0 K at every temperature, so the change of volume as that order is lost, as in Invar, is left out too, as is their heat capacity. Heat's excitation of an ion's low-lying d or f levels isn't calculated, so where such levels are unequally filled the axes can be far off.", "A separate calculation of its harmonic spectrum, by frozen waves, found no imaginary mode at its own wavevectors.", "The remaining notes are on the crystal's structure and ground state.", "The lowest calculated mixture of competing phases rests on the fitted energy of V, with which that metal's compounds are usually off by 0.1 eV for each of its atoms, and seldom by over 0.3. Alloys and other metal-rich compounds of V are left out in r²SCAN+U, and one of them might lower the mixture.", "The magnetic order is undecided, since the lowest states are too close to rank with confidence.", "The gap depends on the order: in r²SCAN+U and on the same k-points, another state, with opposed spins and no net moment, has a gap that is 0.11 eV wider."]}, "run_times": {"this_property": ["The learned potential PET-OMat, relaxation, and quasi-harmonic phonons in supercells (28-atom unit cell): 2.7 min on 16 vCPUs (Intel Xeon).", "r²SCAN+U single point, 410 runs (spin-polarised): from 19 s (28 atoms, 48 k-points) to 9.9 min (56 atoms, 36 k-points) on 16 vCPUs, summing to 14 h.", "Together these used 229 vCPU-hours."]}}